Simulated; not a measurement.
{"material": "amorphous Ta₉₁Y₉ oxide", "family": "amorphous high-κ oxides", "design": {"base": "Ta", "second": "Y", "second_percent": 9, "third": null, "third_percent": 0, "fourth": null, "fourth_percent": 0, "nitrogen": 0}, "nominal_atomic_percent": {"O": 70.67, "Ta": 26.69, "Y": 2.64}, "method": "One cell of this glass, which learned potentials quenched from the melt and DFT then relaxed. One cell's values scatter about the glass's. Springs kept the hot anions from pairing. So fast a quench leaves more disorder than a real glass has, and the composition may really crystallise or unmix. VASP then calculated the cells in r²SCAN+rVV10 at one k-point, without spin. A cell counts as relaxed if no force is over 0.15 eV/Å. A learned potential proposes how the ions follow a strain or a field, and directions in which it slides are pinned. That can leave one cell's modulus a fifth too high. The moduli are Voigt's averages, an upper bound. Neighbours are counted within 1.32 times the cation's usual distance to its three nearest anions, and their means are over the cations. The mean bond length averages each kind of bond's median. The formation energy is from the elements' crystals and molecules, whose runs had their own cutoff and k-meshes, with no correction. The electrons' responses are plain r²SCAN's. The spectrum is of independent electrons on a finer mesh, with the empty bands raised by HSE06's shift. Tauc's line is fitted where α is 30,000 to 200,000 per cm, and no gap is given where it ends well below the cells' lowest transitions. The index is at 633 nm, from ε∞ in a finite field, with that spectrum's dispersion.", "check_against_measurements": {"summary": "Against measurements on dense films and bulk glasses of oxides and oxynitrides, this method's mean error, and its root-mean-square error in a change, were: density 1% low and 5% (45 cases); Young's modulus 18% low and 21% (29 cases); index 1% high and 3% (34 cases); dielectric constant κ 3% low and 37% (76 cases); Tauc gap 13% low and 23% (31 cases, and 1 with no value). Over amorphous materials of all sorts, they were 1% high and 2% for 50 bond lengths, and 1% high and 13% for 53 coordination numbers. No formation energy or thermal conductivity was compared.", "properties": {"density": {"bar": "met", "least_change_taken_as_resolved": "12%"}, "Young's modulus": {"bar": "missed, with an error in a change of 21% (23% among films), against a bar of 11% and 64% for predicting no change", "least_change_taken_as_resolved": "26%"}, "refractive index": {"bar": "missed, with an error in a change of 4.1% among films, against a bar of 3.5% and 19% for predicting no change", "least_change_taken_as_resolved": "7%"}, "dielectric constant κ": {"bar": "missed, with an error in a change of 37% (45% among films), against a bar of 15% and 90% for predicting no change", "least_change_taken_as_resolved": "57%"}, "Tauc gap": {"bar": "missed, with an error in a change of 23%, against a bar of 9% and 39% for predicting no change", "least_change_taken_as_resolved": "26%"}, "mean bond length": {"bar": "missed, with an error in a change of 2.7% among films, against a bar of 2% and 22% for predicting no change", "least_change_taken_as_resolved": "4%"}, "mean coordination number": {"bar": "missed, with an error in a change of 13% (15% among films), against a bar of 10% and 69% for predicting no change", "least_change_taken_as_resolved": "17%"}}}, "atoms_in_the_cell": {"O": 72, "Ta": 27, "Y": 3}, "density_g_per_cm3": 7.096, "youngs_modulus_gpa": 82.095, "mean_coordination": 5.833, "mean_bond_length_angstrom": 2.016, "formation_energy_ev_per_atom": -3.079, "bulk_modulus_gpa": 73.096, "shear_modulus_gpa": 31.267, "failures": [], "structure_from_the_learned_potential": {"cubic_cell_side_angstrom": 11.539, "positions_angstrom": {"O": [[6.106, 0.322, 10.763], [8.114, 9.9, 4.024], [5.549, 3.357, 2.22], [3.78, 8.113, 2.655], [4.9, 6.698, 4.648], [7.829, 8.301, 10.138], [10.529, 6.34, 6.33], [2.08, 8.695, 0.406], [2.188, 10.168, 7.683], [3.47, 0.938, 5.597], [7.306, 7.362, 6.52], [2.867, 1.082, 8.527], [8.8, 4.719, 10.577], [1.823, 2.809, 6.444], [4.415, 7.045, 11.227], [7.723, 3.323, 8.467], [11.44, 5.598, 9.259], [1.74, 6.976, 3.716], [8.766, 0.803, 9.71], [4.519, 5.816, 1.949], [8.567, 4.974, 1.598], [6.398, 0.707, 1.781], [2.011, 3.13, 11.534], [0.163, 8.87, 3.656], [3.198, 4.879, 4.96], [3.917, 1.673, 0.674], [10.972, 3.733, 11.215], [7.759, 6.06, 3.932], [2.21, 4.764, 2.373], [8.604, 1.083, 6.776], [10.844, 3.366, 2.181], [5.291, 9.527, 0.653], [5.873, 2.063, 4.727], [1.399, 7.752, 9.103], [9.027, 6.956, 0.235], [6.852, 7.432, 1.798], [10.765, 2.51, 8.218], [0.397, 4.907, 4.561], [1.72, 3.593, 8.823], [4.945, 11.141, 7.667], [8.305, 10.667, 0.517], [3.804, 10.983, 2.246], [9.347, 8.62, 1.994], [10.245, 10.749, 5.201], [6.397, 11.268, 5.602], [9.344, 6.801, 8.421], [10.75, 8.716, 7.647], [6.695, 5.781, 9.108], [7.615, 2.688, 11.538], [8.367, 2.867, 2.626], [2.205, 2.444, 3.638], [10.432, 11.275, 2.572], [10.549, 9.271, 10.781], [4.177, 4.789, 7.756], [3.757, 8.99, 9.555], [1.356, 0.283, 1.289], [0.949, 7.83, 6.069], [11.381, 1.925, 4.17], [3.323, 11.271, 10.792], [8.514, 0.999, 4.068], [6.435, 4.682, 6.386], [2.1, 5.801, 10.926], [5.114, 3.791, 10.151], [9.579, 1.539, 0.933], [9.774, 8.137, 4.98], [0.691, 0.669, 6.697], [1.53, 5.76, 7.201], [1.574, 11.021, 4.381], [0.807, 1.142, 10.013], [10.371, 6.466, 3.084], [5.434, 2.372, 7.54], [8.431, 9.737, 6.886]], "Ta": [[9.011, 8.968, 11.521], [8.669, 6.673, 2.256], [1.16, 1.796, 8.232], [8.984, 2.008, 8.295], [6.547, 6.143, 5.342], [9.926, 1.566, 2.901], [4.821, 11.431, 0.797], [7.785, 0.783, 11.35], [8.26, 11.09, 5.505], [2.686, 4.486, 6.699], [11.511, 6.919, 4.628], [8.268, 6.405, 9.909], [5.849, 4.094, 8.513], [9.119, 7.999, 6.781], [3.402, 6.185, 3.453], [0.935, 4.442, 10.348], [0.143, 6.96, 7.916], [2.696, 7.75, 10.536], [3.512, 10.73, 8.766], [1.639, 1.215, 4.999], [5.184, 1.028, 6.288], [9.976, 9.709, 3.504], [9.245, 3.56, 0.569], [6.631, 2.171, 3.009], [0.87, 3.751, 3.218], [5.092, 7.762, 1.296], [2.108, 1.159, 11.461]], "Y": [[1.998, 9.802, 2.399], [4.068, 3.96, 0.629], [0.564, 9.95, 6.225]]}}, "structure_relaxed_by_dft": {"cubic_cell_side_angstrom": 11.384, "positions_angstrom": {"O": [[5.953, 0.364, 10.585], [7.875, 9.678, 4.065], [5.403, 3.268, 2.22], [3.86, 8.098, 2.602], [4.83, 6.899, 4.816], [8.108, 8.041, 9.75], [10.458, 6.092, 6.073], [2.155, 8.32, 0.341], [2.232, 9.957, 7.522], [3.37, 0.844, 5.396], [7.25, 7.186, 6.586], [1.97, 0.677, 9.127], [8.977, 4.241, 10.144], [1.794, 2.708, 6.352], [4.53, 6.764, 11.053], [7.126, 2.993, 8.171], [0.046, 5.298, 9.115], [1.84, 7.041, 3.588], [8.696, 0.905, 9.569], [4.855, 5.86, 2.139], [8.116, 4.894, 1.335], [6.34, 0.686, 1.753], [1.807, 3.131, 0.647], [0.104, 8.694, 3.566], [3.369, 4.812, 4.933], [3.778, 1.716, 0.484], [10.926, 4.478, 0.267], [7.588, 6.071, 3.788], [2.556, 4.926, 2.257], [8.607, 1.033, 6.745], [10.652, 3.115, 2.182], [5.196, 9.461, 0.574], [5.777, 2.143, 4.758], [1.527, 7.41, 8.868], [9.2, 6.72, 0.121], [6.954, 7.524, 1.49], [10.558, 2.708, 7.922], [0.563, 4.84, 4.032], [2.042, 3.514, 8.667], [4.607, 0.165, 7.9], [8.2, 10.423, 0.302], [3.676, 10.908, 2.272], [9.255, 8.459, 1.907], [10.04, 10.56, 5.158], [6.225, 11.232, 5.887], [9.429, 6.387, 8.167], [10.685, 8.446, 7.577], [6.758, 5.627, 9.142], [7.463, 2.688, 0.005], [8.241, 2.904, 2.68], [2.001, 2.393, 3.474], [10.196, 11.07, 2.512], [10.666, 9.224, 10.687], [4.132, 5.365, 7.797], [3.828, 8.782, 9.393], [1.205, 0.191, 1.031], [1.007, 7.613, 5.943], [11.01, 1.684, 4.319], [3.236, 10.975, 10.808], [8.188, 0.917, 4.035], [6.276, 4.628, 6.265], [2.316, 5.467, 10.745], [4.882, 3.765, 9.995], [9.352, 1.491, 0.937], [9.63, 7.949, 4.899], [0.663, 0.62, 6.699], [1.487, 5.395, 6.903], [1.467, 10.846, 4.302], [0.478, 2.246, 10.132], [10.216, 6.289, 2.929], [4.481, 2.883, 7.195], [8.33, 9.538, 6.896]], "Ta": [[9.082, 8.787, 11.259], [8.542, 6.527, 2.142], [0.959, 2.016, 8.084], [8.759, 2.122, 8.182], [6.453, 6.133, 5.298], [9.705, 1.479, 2.958], [4.688, 11.319, 0.801], [7.632, 0.785, 11.195], [8.043, 10.882, 5.556], [2.949, 4.325, 6.704], [0.052, 6.745, 4.434], [8.464, 6.101, 9.755], [5.604, 4.256, 8.415], [9.07, 7.807, 6.715], [3.525, 6.222, 3.496], [0.904, 4.236, 10.387], [0.225, 6.614, 7.695], [2.798, 7.421, 10.297], [3.343, 10.535, 8.816], [1.414, 1.2, 4.936], [4.908, 1.227, 6.245], [9.742, 9.53, 3.489], [9.154, 3.495, 0.632], [6.533, 2.133, 3.027], [1.088, 3.742, 2.61], [5.13, 7.685, 1.208], [1.983, 1.217, 11.19]], "Y": [[1.99, 9.525, 2.337], [4.065, 4.103, 0.667], [0.575, 9.733, 6.149]]}}, "run_times": ["melt and quench on the learned potential PET-MAD-S 1.6 (with VASP's single points, to correct its pressure), 6 runs (102 to 103 atoms): 6,411 to 10,492 s each on 4 vCPUs (AMD EPYC).", "r²SCAN+rVV10 relaxation in VASP, 6 runs (102 to 103 atoms): 381 to 3,103 s each on 16 vCPUs (AMD EPYC, Intel Xeon).", "r²SCAN response to a field in VASP, 4 runs (102 to 103 atoms): 2,335 to 4,666 s each on 16 vCPUs (AMD EPYC).", "r²SCAN+rVV10 force constants in VASP, 4 runs (102 to 103 atoms): 524 to 835 s each on 16 vCPUs (AMD EPYC, Intel Xeon).", "r²SCAN+rVV10 elastic constants in VASP, 6 runs (102 to 103 atoms): 1,132 to 2,086 s each on 16 vCPUs (AMD EPYC, Intel Xeon).", "HSE06 levels in VASP, 4 runs (102 to 103 atoms): 269 to 408 s each on 16 vCPUs (AMD EPYC, Intel Xeon).", "r²SCAN optical spectrum in VASP, 4 runs (102 to 103 atoms): 913 to 1,246 s each on 16 vCPUs (AMD EPYC)."]}